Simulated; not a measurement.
{"formula": "Sr2SmSbO6", "space_group": "P2_1/c", "property": "point defect", "of": {"defect": "O vacancy", "site": ["O", "4e", 0.1845, 0.0268, 0.2691]}, "method": {"name": "HSE06 supercell at one k-point, with the atoms held where r²SCAN left them after a search in PBEsol, and corrected for its size", "program": "VASP 6.6.1, with our DFT code for the band gap and the permittivities, and pydefect 0.10.1 for the correction", "known_error": "Seven anion vacancies' levels were 0.5 eV from measured ones on average."}, "notes": ["Charges from +2 to 0 were calculated, in a supercell of 80 atoms whose images lie 11.7 Å apart. There, at one mean-value k-point, away from Γ, VASP relaxed nine defect structures with PBEsol, and then, with r²SCAN, the best at each charge that the defect held. A relaxation stops, often at its first step in the second functional, once it is predicted to gain under 4 meV more in the first or 8 meV in the second, and that gain is counted. One that runs out of steps may have up to 50 meV left. The size correction (after Kumagai and Oba) uses a static permittivity of 15.8 to 18.6 by axis. Of three sites it is on the one that is lowest at a charge of +2, by 0.01 and 0.08 eV in PBEsol. Its other charges were started only there, and on another site its levels may differ.", "The remaining notes are on the crystal's structure and ground state.", "Sm is calculated as trivalent, with its 4f electrons held in the core, so their moment and levels are left out. Its PAW file is pslibrary's, regenerated with an added f projector that was set by agreement with VASP.", "Sm's empty 4f level may really lie below the conduction band, and narrow the gap.", "The gap in r²SCAN is usually too narrow, unless a real 4f level lies inside it.", "The ground state's values with spin–orbit coupling are our DFT code's without it, plus the changes that VASP finds in r²SCAN, since our DFT code can't add it with our PAW files that hold 4f electrons in the core."], "caution": "Some of these results are doubtful; see the notes after them.", "structure": {"cell": {"a": 5.859, "b": 5.948, "c": 10.159, "beta": 124.89}, "sites": [["Sr", "4e", 0.2602, 0.0388, 0.7503], ["Sm", "2a", 0, 0, 0], ["Sb", "2d", 0.5, 0, 0.5], ["O", "4e", 0.1845, 0.0268, 0.2691], ["O", "4e", 0.2714, 0.6933, 0.0429], ["O", "4e", 0.3582, 0.2276, 0.0473]], "relaxed_in": "r²SCAN", "starting_structure": "a calculated one from the Materials Project"}, "values": {"host_band_gap_eV": 5.63, "stable_charges": [2, 0], "further_charges_may_be_stable": true, "transition_levels": [{"charges": "+2/0", "above_valence_band_eV": 2.86, "below_conduction_band_eV": 2.77}]}, "ground_state": {"method": "r²SCAN", "program": "our DFT code", "energy_above_hull_meV_per_atom": 0, "magnetic_order_without_4f_moments": "none"}, "notes_on_the_results": {"notes": ["VASP then ran HSE06 on three of the defect's structures and on the perfect cell, with the atoms held. Those are the states that were stable in r²SCAN or might become so, and the hybrid hasn't tested any other charge. The valence-band top is the perfect cell's highest level, moved by r²SCAN's step from its k-point to the true top, and the gap of 5.6 eV is HSE06's by our DFT code. These values leave out spin–orbit coupling, which hardly changes the ground state's gap. The 4f electrons of Sm are held in the core, so any band edge, level or trapping that they would bring is left out.", "As the Fermi level rises through the gap, the defect's charge goes from +2 to 0. (+2/0) lies 2.86 eV above the valence-band top and 2.77 eV below the conduction-band bottom. It takes more than one electron at once, but there the charge +1 lies 0.03 eV higher, so near that a negative U isn't shown. No negative state was found to be stable in the gap.", "Counting from the valence-band top, the study from r²SCAN's energies, in the same gap, has (+2/+1) at 2.80 eV; (+1/0) at 2.84 eV.", "At a charge of +2, its nearest Sb (at first 2.00 Å away) moves about 0.2 Å outwards, and its nearest Sm (at first 2.30 Å away) moves about 0.2 Å outwards. At a charge of 0, its nearest Sb (at first 2.00 Å away) moves about 0.15 Å inwards, and its nearest Sm (at first 2.30 Å away) moves about 0.1 Å outwards.", "No run was made at a negative charge, since the search stops where PBEsol shows no level of the defect's own for more electrons, so such a state isn't ruled out.", "HSE06 often makes so wide a gap too narrow, by a few tenths of an eV or, in the widest, by over 2 eV, so levels may lie further from one edge or both than is given, and one just inside the true gap may be missed.", "The remaining notes are on the crystal's structure and ground state.", "Learned potentials relaxed some other structures of this formula and put them higher, and DFT didn't calculate them, so one may still be lower."]}, "run_times": {"this_property": ["Our DFT code, r²SCAN single point (20 atoms, 36 k-points): 9 s on 4 vCPUs (Intel Xeon).", "Our DFT code, HSE06 single point with band energies (20 atoms, 24 k-points, bands at 3 k-points): 2.2 min on 16 vCPUs (Intel Xeon).", "Our DFT code, r²SCAN single point with band energies (20 atoms, 64 k-points, bands at 4 k-points): 31 s on 4 vCPUs (Intel Xeon).", "Our DFT code, r²SCAN DFPT Γ-point phonons, permittivity and Born charges with their ground state (20 atoms, 36 k-points, 144-point k-mesh for the field's response in a reduced basis): 7.5 min on 16 vCPUs (AMD EPYC).", "pydefect, finite-size charge corrections, 10 runs: 2 to 3 s each on 4 vCPUs, summing to 21 s.", "Its runs, timed or not, include those on the perfect crystal, and the semilocal search for the defect's structures."]}}